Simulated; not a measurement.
{"film": "amorphous In–Ga oxide (In:Ga = 1:2)", "defect": "one N in place of an O", "series": "N atoms in place of O in amorphous In–Ga oxide (In:Ga = 1:2), from site to site", "method": "Plane-wave PAW DFT in our DFT code, at the one k-point (¼, ¼, ¼) and at the film's own fixed lattice. r²SCAN found the structures, with the middle of a smooth cutoff at 330 eV in the searches and then at 540 eV. HSE06, DD-PBE0 and HISS are single points at those structures, at 510 eV. DD-PBE0 has 1/ε∞ = 0.284 of exact exchange, by the film's calculated ε∞, and HISS is a double range-separated hybrid. An even number of electrons was relaxed without spin, and then tested for a lower magnetic state in r²SCAN, but not in the hybrids. \"HSE06, relaxed\" is no single point, but has each structure converged again in HSE06. At each charge DFT relaxed starting structures about the site. Where a first round of those gave a form of the wanted sort, with an even number of electrons, a learned potential proposed more. The lowest form of that sort was taken, which needn't be the lowest in the cell. Where hops were searched, it then settled, step by step, into any lower minimum that it reaches with its charge kept, either over less than 0.2 eV or, if that minimum is no hop away, by a way no higher than its lowest hop. The film wasn't annealed about it. At −1 it's the ion N³⁻ at the chosen O's site, or within 2.5 Å of it. At 0 that N has one hole, and at +1 it's bonded to a neighbouring O, wherever the two then lie. A lone N with two holes, or one that is bonded to several O, wasn't searched. A single hole counts as trapped if two atoms have at least 0.45 of its spin in r²SCAN, by Hirshfeld's moments. r²SCAN tends to spread a hole, and to distort the film too little about it. It may find none where a hybrid would, and the hybrids' single points may bind one too weakly. That, or a missed form, would make the correlation energy U too low. A formation energy has the Fermi level at the same method's conduction edge, counts N from ½N₂ and O from ½O₂ at rest, and has Kumagai and Oba's correction for a charge's images. A level (q/q′) is the Fermi level at which those charges' lowest forms tie. Unless they say otherwise, levels are counted from the same method's conduction edge in the perfect cell, with its atoms at rest, so a positive one is in the band. The valence edge is that cell's highest filled level, and a level under it means that the holes would rather be in the band. Two charges' forms may lie at different places, and what is calculated from both then includes the energy of that move. The edges are from a 2×2×2 mesh through Γ. Electrons that spread over more than a quarter of the atoms are the band's, and give no value. Atoms' charges and spins, lengths and harmonic wavenumbers are r²SCAN's, the last with all but the defect's own atoms held. A free energy adds the ideal gases, those atoms' modes and an O₂'s spin states, less the chosen O's three modes for each O of the film that those atoms include or replace, and no other change in the film's vibrations or edges. To see whether the glass itself had relaxed, each of r²SCAN's forms was undone and relaxed, which can miss a gain. A form one hop away wasn't, and may include one. It's the end of a hop that was recorded, and others may end lower. In, Ga and Zn count as bonded to O, F or N within 2.65, 2.35 and 2.5 Å, and to Cl within 0.35 more. Two anions are bonded within 2.1 Å, or 2.3 with Cl. A metal's count of O leaves out an added O₂. Its bond to O is broken or made if it passes that length by 0.15 Å on both sides. Coordinates are in Å from the middle of the defect's anions, or from the O that has most of a lone hole, as are a form's distances to the chosen site and to other forms. The film's change leaves out any atom that is added or taken out, with its bonds.", "film's_making": "The film is modelled by 8 cubic, periodic and stoichiometric cells of 180 atoms, with no surface and no hydrogen of their own. A learned potential cooled each from a melt, at 10 K/ps from 1,900 to 700 K, at no pressure. r²SCAN relaxed the cells to zero pressure, though a cube keeps a shear stress of about 1 GPa, and aged them: it put a vacancy (neutral, and +2) or a proton at each O, or a hydride beside each metal atom, relaxed, undid that and relaxed again, and kept any form that was over 0.04 eV lower with no O–O or metal–metal bond. A wider search can still find lower ones. A sputtered or ALD film isn't made so, and its structure may differ.", "known_errors": "At 30 sites of ten such defects in three compositions, r²SCAN's search was repeated with up to twice the starts and other random shakes. Of their 55 forms, 51 kept their energy within 0.05 eV. The other four differed by 0.3 to 0.5 eV (20 to 35% of r²SCAN's mean gap), two each way, so a search can miss a lower form. In cells four times as large, relaxed again in r²SCAN at the lower cutoff and with no new search, 55 formation energies moved by 0.13 eV, and 39 levels by 0.12 (root mean squares; both about 9% of that gap). Those of charged added O, of two holes and of two trapped electrons moved by up to 0.5. At the same structures, 16 r²SCAN levels differed in VASP by 0.04 eV, and 47 formation energies by 0.08 (root mean squares; 3 and 6% of that gap). From each method's conduction edge, 27 two-electron levels of added O, and of N, F or Cl in an O's place, lay on average 0.60 eV higher in r²SCAN than in the RPA with G₀W₀'s edge, and 0.42 higher in HSE06 (20 and 14% of G₀W₀'s gap). DD-PBE0's and HISS's differed from the RPA's by 2 and 4% of it (root mean squares).", "lab_check": "No energy or level of this defect in an amorphous film was compared with a measurement, so those and their trends with composition are unchecked. In crystals, the enthalpies of making Zn₃N₂, GaN and InN from their metals' oxides and N₂, with O₂ given off, were compared with measured ones, at 298 K and with r²SCAN's harmonic modes. HSE06's were 8% too low (0.39 eV for each N; a root mean square), which misses our bar of 0.2 eV, DD-PBE0's 8%, r²SCAN's 6% and HISS's 3%. HSE06's changes between metals were off by 22% of the measured changes, within our bar of 50%. In crystalline ZnO, the (0/−1) level's depth under the conduction edge was compared with a measured optical threshold. HSE06's was 45% too shallow (0.95 eV), which misses our bar of 0.3 eV, r²SCAN's 72%, DD-PBE0's 30% and HISS's 27%, though a threshold can overstate a level's depth. There HSE06 puts most of the neutral form's hole on N, as is observed. The level's change between oxides is unchecked. HSE06's gap of amorphous InGaZnO₄ is 21% under measured ones, and DD-PBE0's and HISS's are 8 to 9% over.", "cell": {"atoms": "In24 Ga48 O108", "side_Å": 13.1, "film's_density_g/cm³": 5.82}, "site": "cell 2, site 164 (In2Ga), an O that was chosen at random, apart from its cell's others", "that_O_in_the_perfect_film": {"its_metals_(and_how_many_O_each_has)": "Ga at 1.84 Å (4 O), In at 2.11 Å (5 O), In at 2.19 Å (6 O)", "Bader_charge_e": -1.29, "electron's_potential_energy_over_the_mean_at_O_eV": -0.01, "atoms_within_3.5_Å_of_it_xyz": "O 0.00 0.00 0.00; Ga 1.58 -0.53 0.77; In -1.69 -1.24 0.30; In -0.82 2.04 0.06; O -2.58 0.67 -0.11; O 1.04 -0.58 2.53; O 1.80 -0.07 -2.22; Ga 0.18 0.64 -2.89; O 2.21 -2.10 -0.09; O 2.99 0.59 0.47; O -0.25 2.31 -2.10; O -1.47 -0.11 -2.81; O -2.13 -0.44 2.42; O 1.13 3.12 0.07; Ga 1.99 -1.95 -1.92; O -1.67 2.08 2.15"}, "cell's_gap_eV": {"r²SCAN": 1.99, "HSE06": 3.05, "DD-PBE0": 4.08, "HISS": 4.0, "HSE06, relaxed": 3.09}, "calculated_static_permittivity_in_the_correction": 12.8, "charges": [{"charge": "+1", "starting_structures": "42", "it_is": "N bonded to an O", "bonds": ["O–N at 1.471 Å"], "its_anions": [{"atom": "O", "its_metals_(and_how_many_O_each_has)": "In at 2.11 Å (4 O)", "Bader_charge_e": -0.84}, {"atom": "N", "its_metals_(and_how_many_O_each_has)": "Ga at 1.91 Å (3 O), In at 2.15 Å (4 O), In at 2.29 Å (5 O)", "Bader_charge_e": -0.87}], "from_the_chosen_site_Å": 1.38, "film's_change": {"furthest_move": "In by 1.25 Å", "move_over_0.5_Å": "5 In, 2 Ga and 13 O", "bonds_broken": "3 In–O and 4 Ga–O", "bonds_made": "4 In–O and 6 Ga–O"}, "atoms_within_3.5_Å_xyz": "O 0.15 0.04 0.72; N -0.15 -0.04 -0.72; Ga 1.43 -0.46 -1.70; In -1.95 -1.19 -0.94; In -1.10 2.02 -1.05; In 1.03 -1.24 2.15; O -2.78 -0.43 0.97; O 2.79 0.49 -0.94; O 0.88 2.91 -0.97; In -1.89 0.79 2.45; O -2.82 0.80 -1.44; O -2.35 2.24 0.97; O 1.71 -2.30 -1.83; O -0.50 -0.48 3.34", "its_own_atoms'_wavenumbers_cm⁻¹": [853, 687, 481, 381, 285, 204], "highest_filled_Kohn–Sham_level,_where_it's_over_the_valence_edge_and_lies_at_the_defect,_from_the_conduction_edge_eV": {"r²SCAN": -1.37, "HSE06": -2.35, "DD-PBE0": -3.36, "HISS": -3.23, "HSE06, relaxed": -2.23}, "formation_energy_eV": {"r²SCAN": 5.33, "HSE06": 5.33, "DD-PBE0": 5.81, "HISS": 5.91, "HSE06, relaxed": 5.32}, "of_which_the_images'_correction_in_r²SCAN_eV": 0.04, "to_add_for_a_free_energy_eV": {"against": "1 bar of N₂ and 0.2 bar of O₂"}}, {"charge": "0", "starting_structures": "8, of which 1 shared their charge with a band, or had no bond to hold it", "its_anions": [{"atom": "N", "its_metals_(and_how_many_O_each_has)": "Ga at 1.88 Å (3 O), In at 2.15 Å (4 O), In at 2.21 Å (5 O)", "Bader_charge_e": -1.12, "spin": 0.79}], "atoms_with_at_least_0.1_of_the_hole's_spin": [{"atom": "N", "its_metals_(and_how_many_O_each_has)": "Ga at 1.88 Å (3 O), In at 2.15 Å (4 O), In at 2.21 Å (5 O)", "Bader_charge_e": -1.12, "spin": 0.79, "is_the_defect's_own_atom": true}], "from_the_chosen_site_Å": 0.08, "film's_change": {"furthest_move": "Ga by 0.09 Å"}, "atoms_within_3.5_Å_xyz": "N 0.00 0.00 0.00; Ga 1.66 -0.54 0.70; In -1.72 -1.27 0.17; In -0.84 2.05 -0.02; O -2.63 0.66 -0.19; O 1.08 -0.56 2.47; O 1.76 -0.05 -2.26; Ga 0.17 0.69 -3.01; O 2.29 -2.10 -0.18; O 3.03 0.61 0.41; O -2.11 -0.44 2.33; O -0.26 2.35 -2.19; O -1.47 -0.09 -2.87; O 1.12 3.16 -0.01; O -1.69 2.09 2.08; Ga 1.99 -1.93 -2.00", "formation_energy_eV": {"r²SCAN": 4.51, "HSE06": 4.57, "DD-PBE0": 4.58, "HISS": 4.67, "HSE06, relaxed": 4.57}}, {"charge": "−1", "starting_structures": "21", "it_is": "a nitride ion", "its_anions": [{"atom": "N", "its_metals_(and_how_many_O_each_has)": "Ga at 1.87 Å (3 O), In at 2.13 Å (4 O), Ga at 2.15 Å (4 O), In at 2.21 Å (5 O)", "Bader_charge_e": -1.55}], "from_the_chosen_site_Å": 0.34, "film's_change": {"furthest_move": "Ga by 0.47 Å"}, "atoms_within_3.5_Å_xyz": "N 0.00 0.00 0.00; Ga 1.50 -0.51 0.99; In -1.63 -1.25 0.55; Ga 0.13 0.43 -2.10; In -0.84 2.00 0.43; O 1.91 -0.19 -1.95; O -2.68 0.62 0.25; O -0.29 2.29 -1.76; O -1.59 -0.13 -2.45; O 0.98 -0.58 2.80; O 2.26 -2.13 0.25; O 2.98 0.56 0.82; Ga 2.03 -2.03 -1.58; O 1.14 3.11 0.38", "its_own_atoms'_wavenumbers_cm⁻¹": [703, 538, 427], "highest_filled_Kohn–Sham_level,_where_it's_over_the_valence_edge_and_lies_at_the_defect,_from_the_conduction_edge_eV": {"r²SCAN": -1.44, "HSE06": -2.36, "DD-PBE0": -3.35, "HISS": -3.18, "HSE06, relaxed": -2.41}, "formation_energy_eV": {"r²SCAN": 3.78, "HSE06": 3.53, "DD-PBE0": 3.12, "HISS": 3.34, "HSE06, relaxed": 3.5}, "of_which_the_images'_correction_in_r²SCAN_eV": 0.11, "to_add_for_a_free_energy_eV": {"against": "1 bar of N₂ and 0.2 bar of O₂", "100 °C": -0.05}}], "between_the_charges'_forms_in_r²SCAN_Å": {"+1 and 0": 1.3, "+1 and −1": 1.7, "0 and −1": 0.4}, "levels_from_the_conduction_edge_eV": {"(+1/−1)": {"r²SCAN": -0.77, "HSE06": -0.9, "DD-PBE0": -1.34, "HISS": -1.28, "HSE06, relaxed": -0.91}, "(+1/0)": {"r²SCAN": -0.81, "HSE06": -0.76, "DD-PBE0": -1.23, "HISS": -1.24, "HSE06, relaxed": -0.75}, "(0/−1)": {"r²SCAN": -0.73, "HSE06": -1.04, "DD-PBE0": -1.46, "HISS": -1.33, "HSE06, relaxed": -1.07}}, "those_levels_over_the_valence_edge_eV": {"(+1/−1)": {"r²SCAN": 1.22, "HSE06": 2.15, "DD-PBE0": 2.74, "HISS": 2.72, "HSE06, relaxed": 2.18}, "(+1/0)": {"r²SCAN": 1.18, "HSE06": 2.29, "DD-PBE0": 2.86, "HISS": 2.77, "HSE06, relaxed": 2.34}, "(0/−1)": {"r²SCAN": 1.26, "HSE06": 2.01, "DD-PBE0": 2.63, "HISS": 2.68, "HSE06, relaxed": 2.02}}, "correlation_energy_U,_the_second_electron's_level_less_the_first's_eV": {"r²SCAN": 0.08, "HSE06": -0.27, "DD-PBE0": -0.23, "HISS": -0.09, "HSE06, relaxed": -0.33}, "stablest_of_these_charges_at_the_conduction_edge,_before_any_hop": {"r²SCAN": "−1", "HSE06": "−1", "DD-PBE0": "−1", "HISS": "−1", "HSE06, relaxed": "−1"}, "those_methods_agree_on_it": true, "formation_energy_of_this_site's_bare_vacancy,_before_any_settling_elsewhere,_by_charge_eV": {"+2": {"r²SCAN": 4.76, "HSE06": 4.98, "DD-PBE0": 5.91, "HISS": 6.09, "HSE06, relaxed": 5.04}, "0": {"r²SCAN": 3.7, "HSE06": 3.52, "DD-PBE0": 3.61, "HISS": 4.0, "HSE06, relaxed": 3.51}}, "energy_of_filling_it_from_½N₂,_with_electrons_at_the_conduction_edge_eV": {"from charge 0 to −1": {"r²SCAN": 0.08, "HSE06": 0.02, "DD-PBE0": -0.49, "HISS": -0.66, "HSE06, relaxed": -0.01}, "from charge +2 to −1": {"r²SCAN": -0.98, "HSE06": -1.45, "DD-PBE0": -2.78, "HISS": -2.75, "HSE06, relaxed": -1.53}}, "repeats": [{"method": "r²SCAN in VASP 6.6.1, with its usual PAW potentials (In_d, Ga_d, Zn, O and N), at 600 eV and at the same k-point and structures. Where a filled level lies within 0.5 eV of the conduction edge, the lower of a singlet and a triplet is taken. A charged cell's PBEsol start warns of BRMIX, as it begins from neutral atoms. The gases, the alignment, the gap and the edge are VASP's own, the last two from a run at Γ alone.", "cell's_gap_eV": 1.97, "formation_energy_by_charge_eV": {"+1": 5.4, "−1": 3.75}, "level_(+1/−1)_from_the_conduction_edge_eV": -0.83}], "notes": ["At charge +1, the film doesn't go back once the defect is undone, but in r²SCAN stays 0.17 eV over where it began."], "note_on_the_runs": "A run of rough relaxations has up to four, with the time of all and the steps of the longest.", "run_times": ["rough r²SCAN relaxations of a search, in our DFT code, 35 runs (180 atoms): 115 to 2,021 s each on 4 vCPUs (AMD EPYC, Intel Xeon).", "relaxations with a learned potential, and not DFT, 2 runs (180 atoms): 5 to 7 s each on one shared H100.", "r²SCAN relaxation and single point, in our DFT code, 5 runs (180 atoms): 210 to 636 s each on 8 vCPUs (AMD EPYC, Intel Xeon).", "single points in HSE06, DD-PBE0, HISS, with the search for lower states, in our DFT code, 4 runs (180 atoms): 40 to 90 s each on one H100.", "HSE06 relaxation and single point, in our DFT code, 4 runs (180 atoms): 24 to 43 s each on one H100.", "r²SCAN force constants by finite differences, in our DFT code, 3 runs (180 atoms): 424 to 868 s each on 8 vCPUs (Intel Xeon).", "the molecule N₂ in each method, with its modes, in our DFT code (2 atoms): 132 s on 8 vCPUs (AMD EPYC).", "the molecule O₂ in each method, in our DFT code (2 atoms): 44 s on one H200.", "rough r²SCAN relaxations of a search, in our DFT code (180 atoms): 43 s on 8 vCPUs (AMD EPYC).", "single points in r²SCAN, HSE06, DD-PBE0, HISS, with the search for lower states, in our DFT code (180 atoms): 136 s on one H100.", "single points in HSE06, with the search for lower states, in our DFT code (180 atoms): 40 s on one H100."]}